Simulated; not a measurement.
{"formula": "Ba3Mo2O9", "space_group": "R-3c", "property": "electronic permittivity and Born charges", "method": {"name": "HSE06 perturbation theory, with the ions held, on the structure from r²SCAN", "program": "dft", "known_error": "In our tests of HSE06 on 19 crystals without moments, the electronic permittivity was typically 2% from the measured one, and at worst 35% too low."}, "notes": ["Those differ slightly, which adds to the error of any difference between the runs, and can by itself fail a check.", "The indices and the reflectance, at normal incidence, hold well below the gap and above the vibrations, and the polarisability is by Clausius and Mossotti's relation. A single permittivity is a mean over directions, and the single index and the reflectance follow from the mean electronic permittivity. The principal indices are listed lowest first, and the birefringence is their spread.", "Tensors have x along a and y in the plane of a and b, and a Born tensor is that of the atom at its site's listed position, with a row for each direction of the field. An element's sites are numbered in the structure's order.", "The structure's stability wasn't tested in HSE06.", "The remaining notes are on the crystal's structure and ground state.", "In a wide-gap oxide of Ti, V, Nb, Ta, Mo or W, the gap in r²SCAN is typically 0 to 15% below the measured edge of absorption, by our tests."], "caution": "Some of these results are doubtful; see the notes after them.", "structure": {"cell": {"a": 10.131, "c": 13.934}, "sites": [["Ba", "18e", 0.327, 0, 0.25], ["Mo", "12c", 0, 0, 0.1441], ["O", "18e", 0.8537, 0, 0.25], ["O", "36f", 0.0004, 0.161, 0.4102]], "relaxed_in": "r²SCAN", "starting_structure": "a calculated one from the Alexandria database"}, "values": {"electronic_permittivity": 3.95, "refractive_index": 1.99, "principal_refractive_indices": [1.97, 1.995, 1.995], "birefringence": 0.025, "reflectance_below_the_gap": 0.109, "electronic_polarisability_Å3_per_formula_unit": 24.4, "electronic_permittivity_tensor": [[3.98, 0, 0], [0, 3.98, 0], [0, 0, 3.88]], "born_charges_e": [{"site": "Ba", "mean": 2.95, "tensor": [[3.26, 0, 0], [0, 3.0, -0.03], [0, -0.31, 2.59]]}, {"site": "Mo", "mean": 5.08, "tensor": [[4.96, 0.04, 0], [-0.04, 4.96, 0], [0, 0, 5.32]]}, {"site": "O1", "mean": -2.27, "tensor": [[-2.66, 0, 0], [0, -1.53, 0.03], [0, 0.04, -2.63]]}, {"site": "O2", "mean": -2.03, "tensor": [[-1.7, 0.83, 0.36], [0.75, -2.64, -0.57], [0.59, -1.0, -1.75]]}]}, "ground_state": {"method": "r²SCAN", "program": "dft", "energy_above_hull_meV_per_atom": 8, "magnetic_order": "none"}, "notes_on_the_results": {"notes": ["The field's k-mesh was a little too coarse. So HSE06's response is corrected by two thirds of the change that r²SCAN shows from that mesh to a converged one, since HSE06's electronic permittivity changed by about that share in our tests. Uncorrected, the mean electronic permittivity is 3.92."]}, "run_times": {"this_property": ["HSE06 single point (28 atoms, 2×2×2 k-mesh): 20 s on 16 vCPUs (AMD EPYC).", "HSE06 DFPT permittivity and Born charges with their ground state (28 atoms, 2×2×2 k-mesh): 6.4 min on 16 vCPUs (AMD EPYC).", "r²SCAN DFPT permittivity and Born charges with their ground state (28 atoms, 2×2×2 k-mesh): 55 s on 16 vCPUs (AMD EPYC).", "r²SCAN DFPT permittivity and Born charges with their ground state (28 atoms, 3×3×3 k-mesh, 3×3×3 k-mesh for the density and further k-points of its own for the field's response): 20 s on 16 vCPUs (AMD EPYC).", "Together these used 2.1 vCPU-hours."]}}